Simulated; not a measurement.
{"formula": "EuBi2O4Br", "space_group": "P4/mmm", "property": "electric field gradients and quadrupole couplings", "method": {"name": "r²SCAN", "program": "dft", "known_error": "In our tests on 74 crystals, none a known magnet or with a U, 83 quadrupole couplings lay typically 10% from the measured ones, but small ones can be far off, and in four salts with nearly degenerate d orbitals Fe's Mössbauer splittings were mostly 1.6 to 3 times too large."}, "notes": ["The gradients are for atoms at rest. Vzz is the tensor's principal value of largest size. A coupling is the size of eQVzz/h, for the isotope's tabulated quadrupole moment Q (Stone, IAEA, INDC(NDS)-0833, 2021, and for Bi arXiv:2503.19488). The gradients are calculated with harder PAW data than usual, which can change the gradients at elements other than Bi by about a tenth.", "Spin–orbit coupling is left out, which can move the gradients at and beside Eu and Bi. In our tests it moved some heavy elements' by next to nothing, and Bi's in Bi₂Se₃ by over half.", "The gradients are those of the magnetic state, whose order, uneven filling of the orbitals or slight distortion can give a site a gradient or an asymmetry that the structure's symmetry forbids. Where it makes a site's atoms differ, the largest is given. An NQR line leaves out the hyperfine field of that order, which would split it.", "The remaining notes are on the crystal's structure and ground state.", "r²SCAN puts Eu's filled 4f levels too high, which narrows the gap of a compound of divalent Eu or closes it, and its volume can be 5% too small. It also binds trivalent Eu too weakly, by about 0.6 eV for each Eu atom beyond its usual error, in our test against measurement.", "Beside the open 4f shell of trivalent Ce, Eu or Yb, the gap in r²SCAN usually opens at the 4f levels, and was 4 to 8 times too narrow in our tests on five oxides.", "r²SCAN can choose the wrong magnetic order, or give one to a crystal that really has none."], "caution": "Some of these results are doubtful; see the notes after them.", "values": {"sites": {"Eu": {"Vzz_1e21_V_per_m2": null}, "Bi": {"Vzz_1e21_V_per_m2": -21.8, "asymmetry": 0.0, "Vzz_axis": "along c", "isotope": "209Bi", "quadrupole_coupling_size_MHz": 222, "highest_NQR_line_MHz": 37.0}, "O": {"Vzz_1e21_V_per_m2": 6.62, "asymmetry": 0.83, "isotope": "17O", "quadrupole_coupling_size_MHz": 4.1, "highest_NQR_line_MHz": 1.11}, "Br": {"Vzz_1e21_V_per_m2": 2.95, "asymmetry": 0.0, "isotope": "79Br", "quadrupole_coupling_size_MHz": 22.0, "highest_NQR_line_MHz": 11.0}}}, "structure": {"cell": {"a": 3.911, "c": 9.298}, "sites": [["Eu", "1a", 0, 0, 0], ["Bi", "2h", 0.5, 0.5, 0.2702], ["O", "4i", 0, 0.5, 0.1534], ["Br", "1b", 0, 0, 0.5]], "relaxed_in": "r²SCAN", "starting_structure": "a measured one from the Crystallography Open Database"}, "ground_state": {"method": "r²SCAN", "program": "dft", "energy_above_hull_meV_per_atom": 0, "magnetic_order": "antiferromagnetic"}, "notes_on_the_results": {"notes": ["In 10²¹ V/m², Vzz comes out as −6.71 (asymmetry 0.04) at Eu. That isn't given as a value, since the f shell isn't half full, and this calculation can't be relied on for which of its orbitals are filled.", "By Löwdin's projections, Bi's p orbital along the axis of Vzz holds 0.66 electrons, and the two across it 0.54 each on average. These counts move charge from anions to cations, so they compare only between sites with like neighbours, and to about 0.03 electron. In our tests an imbalance of under 0.2 electron followed the gradient poorly.", "Where the asymmetry is near 1, Vzz's sign and axis say little.", "The remaining notes are on the crystal's structure and ground state.", "Its Eu has a moment of about 6 μB, which marks it as trivalent, or nearly so. The real trivalent ion has no moment in its ground state, since its orbital moment, which is left out here, cancels its spin. r²SCAN also puts its one empty majority-spin 4f level at or just above the Fermi level, which closes any real gap or makes it far too narrow."]}, "run_times": {"this_property": ["r²SCAN single point with electric field gradients (16 atoms, 128 k-points, spin-polarised, 800 eV cutoff): 93 s on 16 vCPUs (AMD EPYC).", "r²SCAN single point (16 atoms, 128 k-points, spin-polarised): 19 s on 16 vCPUs (AMD EPYC).", "Together these used 30 vCPU-minutes."]}}